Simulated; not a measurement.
{"formula": "La3MnWO6S3", "space_group": "P6_3/m", "property": "electric field gradients and quadrupole couplings", "method": {"name": "r²SCAN", "program": "dft", "known_error": "In our tests on 74 crystals, none a known magnet or with a U, 83 quadrupole couplings lay typically 10% from the measured ones, but small ones can be far off, and in four salts with nearly degenerate d orbitals Fe's Mössbauer splittings were mostly 1.6 to 3 times too large."}, "notes": ["The gradients are for atoms at rest. Vzz is the tensor's principal value of largest size. A coupling is the size of eQVzz/h, for the isotope's tabulated quadrupole moment Q (Stone, IAEA, INDC(NDS)-0833, 2021).", "Spin–orbit coupling is left out, which can move the gradients at and beside W. In our tests it moved some heavy elements' by next to nothing, and Bi's in Bi₂Se₃ by over half.", "We haven't compared a gradient at W with measurement, so the known error doesn't cover it.", "The remaining notes are on the crystal's structure and ground state.", "r²SCAN can choose the wrong magnetic order, or give one to a crystal that really has none."], "caution": "Some of these results are doubtful; see the notes after them.", "structure": {"cell": {"a": 9.466, "c": 5.554}, "sites": [["La", "6h", 0.4081, 0.0888, 0.25], ["Mn", "2b", 0, 0, 0], ["W", "2c", "1/3", "2/3", 0.25], ["O", "12i", 0.1631, 0.5288, 0.0267], ["S", "6h", 0.0447, 0.8179, 0.25]], "relaxed_in": "r²SCAN", "starting_structure": "a calculated one from the Alexandria database"}, "values": {"sites": {"La": {"Vzz_1e21_V_per_m2": -4.24, "asymmetry": 0.45, "isotope": "139La", "quadrupole_coupling_size_MHz": 21.1, "highest_NQR_line_MHz": 4.43}, "Mn": {"Vzz_1e21_V_per_m2": 0.84, "asymmetry": 0.0, "Vzz_axis": "along c", "isotope": "55Mn", "quadrupole_coupling_size_MHz": 6.71, "highest_NQR_line_MHz": 2.01}, "W": {"Vzz_1e21_V_per_m2": -48.4, "asymmetry": 0.0}, "O": {"Vzz_1e21_V_per_m2": 3.76, "asymmetry": 0.85, "isotope": "17O", "quadrupole_coupling_size_MHz": 2.33, "highest_NQR_line_MHz": 0.63}, "S": {"Vzz_1e21_V_per_m2": 9.95, "asymmetry": 0.27, "isotope": "33S", "quadrupole_coupling_size_MHz": 16.7, "highest_NQR_line_MHz": 8.44}}}, "ground_state": {"method": "r²SCAN", "program": "dft", "energy_above_hull_meV_per_atom": 0, "magnetic_order": "antiferromagnetic"}, "notes_on_the_results": {"notes": ["By Löwdin's projections, Mn's d orbitals hold 5.43 electrons, and dxy + dx²−y² − (dxz + dyz)/2 − dz² is +0.01, with z along the axis of Vzz. These counts move charge from anions to cations, so they compare only between sites with like neighbours, and to about 0.03 electron. A positive imbalance makes Vzz more positive, but uneven p orbitals, which aren't counted, often outweigh it.", "The gradients are those of the magnetic state, whose order, uneven filling of the orbitals or slight distortion can give a site a gradient or an asymmetry that the structure's symmetry forbids. Where it makes a site's atoms differ, the largest is given. Vzz runs from −5.70 to +9.95 at S. An NQR line leaves out the hyperfine field of that order, which would split it.", "Where the asymmetry is near 1, Vzz's sign and axis say little.", "The remaining notes are on the crystal's structure and ground state.", "Without a U, the gap in r²SCAN of a compound with moments on an open d shell can be several times too narrow."]}, "run_times": {"this_property": ["r²SCAN single point with electric field gradients (56 atoms, 180 k-points, spin-polarised): 21 min on 16 vCPUs (AMD EPYC).", "r²SCAN single point (56 atoms, 180 k-points, spin-polarised): 32 min on 16 vCPUs (AMD EPYC).", "Together these used 14 vCPU-hours."]}}